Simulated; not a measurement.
{"material": "amorphous SiO₂/largely crystalline HfO₂ with an oxide layer of 50% Lu and 50% Nd", "family": "dipole layers between amorphous silica and largely crystalline hafnia", "design": {"dopant": "Lu", "codopant": "Nd", "share": 50}, "added_cations_1e14_per_cm2": {"Lu": 3.63, "Nd": 3.63}, "method": "Learned potentials made this structure. NEP89 quenched the two films, and PET-MAD relaxed them, and then, with every mass set to 25 u, melted the middle of the stack at 5000 K, held it at 3200 K for 4.5 ps, cooled it to 1400 K in 9 ps and then to 100 K, and relaxed it. r²SCAN in our DFT code at 500 eV (PAW, Γ point, dipole correction) then relaxed it for up to 12 steps, towards 0.12 eV/Å. Atoms tagged 0 stayed where the potentials put them, and those tagged 2 moved as one body. The undoped stacks' and crystalline oxides' values were calculated beforehand in our DFT code, with the same PAW files. A threshold shift is the vacuum step of a blank, which is the same stack with a layer of HfO₂, less this stack's. The learned potential is poor for open 4f shells, so it melted La in place of Nd, and only the DFT relaxation tells the two apart. There Nd is trivalent, with its 4f electrons held in the core, so their levels are left out of the gap.", "check_against_measurements": "This method missed its check: for six elements, differences between mean shifts were 0.32 V off, where 0.25 was allowed and predicting no change gives 0.44. That supports a large change's direction, and not its size. The other quantities are unchecked. No measured shift was compared for Lu. No measured shift was compared for Nd.", "limits": "There is no silicon channel, gate metal or fixed charge, and the layer was put at the interface by hand. The potentials have no explicit long-range electrostatics. PET-MAD's energies favour large dipoles more than r²SCAN's do, so it probably exaggerates differences between layers. The slab's free faces can set its gap. The melt's height is fixed by an assumed volume for each oxide, which the added thickness mostly repeats.", "note": "This is one small glass. Its step scatters from glass to glass by 0.6 to 1.2 V, depending on the layer, so only the mean of many is a prediction. A state's shares are as our DFT code divides it among the atoms, and another division would give other shares.", "caution": "Some of these results are doubtful; see the notes after them.", "zero_of_the_shifts": "The blank only adds HfO₂ to HfO₂, which should shift nothing, yet its vacuum step lies 0.26 ± 0.05 V from that of the stack with no layer, for an unknown cause. So the zero of these shifts is unsure by about that much, and those from the blank were mostly more negative than the measured ones.", "threshold_shift_of_all_cells_V": {"mean": -0.295, "standard_error": 0.064, "cells": 128, "mean_from_the_stack_with_no_layer": -0.03}, "r2SCAN": {"vacuum_step_hafnia_less_silica_eV": -1.462, "slab_gap_eV": 4.263, "highest_filled_state_shares": {"O": 0.92, "Si": 0.0, "Hf": 0.02, "Lu": 0.04, "Nd": 0.02}, "lowest_empty_state_shares": {"O": 0.39, "Si": 0.0, "Hf": 0.6, "Lu": 0.0, "Nd": 0.0}, "threshold_shift_V": -0.363, "largest_force_left_eV_per_angstrom": 0.286, "dopants": {"Lu": {"effective_coordination_number": 5.15, "oxygen_bond_angstrom": 2.222, "share_of_its_oxygens_on_Si": 0.67, "share_of_its_oxygens_on_Hf": 0.48}, "Nd": {"effective_coordination_number": 5.22, "oxygen_bond_angstrom": 2.374, "share_of_its_oxygens_on_Si": 0.47, "share_of_its_oxygens_on_Hf": 0.53}}, "Si_O_Si_bridges": 39, "oxygens_on_one_Si": 18, "O_O_bonds": 0}, "structure_from_the_learned_potentials": {"cell_angstrom": [10.5, 10.5, 29.0], "elements": "O Si O O O O O O Si Si O O O Si O O O Si O O Si O O O Si Si O Si Si Si Si O O O O O O Si Si O Si O Si O O O O O Si Si O O O Si O O O Si O O Si O Si O O Si Si O O O O O Hf O O O Hf O O O O O O O O O Hf O Hf O O O O O O O Hf O O O O O Hf O Hf O O O Hf O Hf Hf Hf O O O Hf O Hf Hf O O O Hf Hf O Hf O Hf O O Hf O O O Hf O Hf Hf Hf O Hf O O O Lu O Lu O Nd Nd Lu O O O O O O O O Nd Lu Nd O", "tags": "11000011000111110101000110110001100010001001010111000100100101010110100021211122221122221212212211122111121222221212111121122122212211111212211111111111111111111111", "positions_angstrom": [[0.559, 3.852, 11.974], [0.689, 1.29, 9.16], [7.84, 9.416, 5.56], [8.157, 5.403, 7.349], [1.144, 0.239, 5.807], [3.814, 4.537, 5.547], [6.165, 9.101, 10.47], [6.314, 0.958, 9.757], [5.002, 1.686, 6.082], [2.759, 5.348, 6.51], [5.724, 2.92, 5.336], [1.565, 2.692, 14.596], [3.995, 10.089, 9.35], [2.984, 10.238, 10.639], [6.506, 4.637, 11.799], [7.377, 3.971, 14.151], [7.448, 3.324, 8.858], [9.879, 3.595, 10.922], [1.737, 1.59, 7.929], [5.446, 6.966, 14.46], [8.158, 5.497, 5.722], [0.932, 2.723, 5.609], [3.029, 6.828, 5.928], [9.316, 4.727, 9.847], [10.299, 6.588, 13.523], [9.995, 9.21, 8.612], [10.109, 8.611, 10.121], [9.016, 1.344, 15.982], [6.322, 9.556, 6.126], [4.019, 7.942, 6.544], [8.679, 4.283, 8.4], [5.144, 5.764, 9.942], [0.612, 7.267, 12.28], [1.177, 5.092, 6.409], [6.14, 9.698, 7.744], [0.122, 8.522, 5.564], [7.626, 2.017, 16.564], [4.744, 5.787, 8.406], [5.435, 4.437, 5.791], [9.903, 0.354, 8.662], [5.092, 4.513, 10.986], [5.652, 0.36, 5.466], [0.051, 3.935, 6.186], [6.152, 2.149, 12.638], [9.838, 3.474, 7.581], [5.082, 3.209, 9.979], [8.956, 8.503, 7.6], [1.734, 0.723, 10.277], [0.576, 8.676, 11.453], [6.102, 2.412, 9.004], [4.578, 7.365, 7.98], [5.369, 8.294, 5.712], [9.338, 4.465, 5.233], [7.175, 3.397, 12.641], [8.583, 6.984, 5.322], [2.973, 9.179, 6.453], [10.389, 2.436, 9.927], [1.333, 9.26, 6.41], [5.412, 1.902, 7.627], [3.878, 0.292, 11.891], [9.041, 8.372, 5.978], [3.868, 4.469, 12.01], [1.845, 1.586, 6.309], [9.376, 7.751, 14.29], [5.596, 4.886, 7.353], [4.72, 0.203, 16.568], [5.64, 9.958, 9.25], [3.397, 1.702, 5.899], [2.16, 8.888, 11.072], [3.217, 5.222, 8.092], [0.969, 8.95, 7.967], [6.674, 5.241, 5.092], [6.547, 7.726, 23.481], [3.351, 6.354, 16.388], [0.003, 5.987, 23.855], [8.922, 10.174, 16.084], [7.87, 9.386, 17.887], [1.578, 7.83, 18.161], [2.445, 9.483, 23.902], [5.25, 9.475, 23.851], [2.764, 4.228, 22.078], [0.044, 4.239, 21.892], [4.092, 9.555, 20.236], [9.374, 6.055, 20.204], [2.446, 5.978, 23.896], [8.019, 0.729, 22.091], [6.545, 0.726, 23.478], [7.691, 9.48, 23.908], [0.223, 4.509, 19.765], [0.05, 0.73, 21.895], [6.824, 2.188, 19.7], [10.496, 2.491, 23.846], [2.769, 0.728, 22.087], [10.104, 2.22, 16.8], [5.3, 7.72, 21.893], [8.022, 7.733, 22.097], [9.131, 9.801, 13.973], [6.643, 6.026, 19.841], [6.601, 9.619, 19.506], [5.293, 4.225, 21.885], [2.439, 2.482, 23.897], [4.292, 4.381, 18.046], [5.382, 0.821, 19.851], [8.864, 0.59, 18.525], [5.402, 4.217, 19.704], [0.052, 7.744, 21.902], [3.588, 9.518, 16.428], [8.016, 4.234, 22.085], [3.884, 5.977, 22.368], [7.687, 2.48, 23.896], [9.134, 5.983, 22.381], [1.296, 4.232, 23.475], [2.876, 5.961, 18.378], [5.299, 0.722, 21.89], [4.483, 1.461, 15.587], [5.249, 5.971, 23.847], [2.714, 9.45, 18.593], [9.38, 4.444, 18.263], [0.164, 7.757, 19.716], [7.972, 6.008, 18.251], [5.244, 2.478, 23.844], [6.896, 4.118, 18.233], [4.122, 5.899, 20.178], [1.302, 7.733, 23.485], [1.296, 0.732, 23.48], [6.624, 7.647, 17.889], [3.885, 9.479, 22.374], [7.692, 5.976, 23.906], [9.129, 2.483, 22.372], [9.159, 7.804, 18.17], [0.001, 9.491, 23.866], [3.88, 2.479, 22.367], [4.244, 2.51, 20.272], [1.477, 0.646, 18.308], [9.368, 9.383, 20.29], [8.379, 2.644, 18.432], [9.828, 2.51, 20.063], [6.542, 4.227, 23.473], [0.015, 0.485, 19.766], [9.138, 9.483, 22.386], [2.77, 7.731, 22.09], [5.563, 7.768, 19.776], [4.336, 0.731, 18.093], [1.422, 6.111, 19.972], [6.149, 9.896, 16.617], [4.98, 7.782, 16.392], [4.105, 7.776, 18.439], [6.083, 0.101, 11.968], [7.519, 5.75, 16.281], [5.868, 3.667, 16.096], [3.268, 5.969, 14.065], [7.455, 6.239, 14.295], [0.83, 5.679, 14.382], [1.62, 4.235, 18.298], [1.362, 9.427, 20.118], [8.64, 3.054, 11.932], [7.383, 9.728, 13.311], [9.147, 5.537, 13.118], [9.294, 1.444, 14.374], [4.085, 4.036, 14.739], [2.049, 2.476, 16.871], [10.258, 3.616, 13.88], [3.43, 2.416, 13.272], [10.45, 9.768, 12.474]]}, "structure_after_r2SCAN": {"cell_angstrom": [10.5, 10.5, 29.0], "elements": "O Si O O O O O O Si Si O O O Si O O O Si O O Si O O O Si Si O Si Si Si Si O O O O O O Si Si O Si O Si O O O O O Si Si O O O Si O O O Si O O Si O Si O O Si Si O O O O O Hf O O O Hf O O O O O O O O O Hf O Hf O O O O O O O Hf O O O O O Hf O Hf O O O Hf O Hf Hf Hf O O O Hf O Hf Hf O O O Hf Hf O Hf O Hf O O Hf O O O Hf O Hf Hf Hf O Hf O O O Lu O Lu O Nd Nd Lu O O O O O O O O Nd Lu Nd O", "tags": "11000011000111110101000110110001100010001001010111000100100101010110100021211122221122221212212211122111121222221212111121122122212211111212211111111111111111111111", "positions_angstrom": [[0.714, 3.992, 11.817], [0.698, 1.286, 9.153], [7.84, 9.416, 5.56], [8.157, 5.403, 7.349], [1.144, 0.239, 5.807], [3.814, 4.537, 5.547], [6.13, 9.088, 10.463], [6.343, 0.94, 9.736], [5.002, 1.686, 6.082], [2.759, 5.348, 6.51], [5.724, 2.92, 5.336], [1.668, 2.503, 14.214], [4.002, 10.119, 9.28], [3.004, 10.225, 10.571], [6.673, 4.656, 11.589], [7.285, 4.076, 13.964], [7.448, 3.324, 8.858], [10.003, 3.687, 10.834], [1.737, 1.59, 7.929], [5.361, 7.079, 13.935], [8.158, 5.497, 5.722], [0.932, 2.723, 5.609], [3.029, 6.828, 5.928], [9.355, 4.789, 9.794], [10.398, 6.567, 13.472], [9.995, 9.21, 8.612], [10.126, 8.564, 10.1], [9.158, 1.5, 15.646], [6.322, 9.556, 6.126], [4.019, 7.942, 6.544], [8.679, 4.283, 8.4], [5.13, 5.792, 9.94], [0.742, 7.22, 12.222], [1.177, 5.092, 6.409], [6.14, 9.698, 7.744], [0.122, 8.522, 5.564], [7.77, 2.161, 16.242], [4.744, 5.787, 8.406], [5.435, 4.437, 5.791], [9.903, 0.354, 8.662], [5.194, 4.511, 10.924], [5.652, 0.36, 5.466], [0.051, 3.935, 6.186], [6.341, 2.139, 12.366], [9.838, 3.474, 7.581], [5.078, 3.209, 9.937], [8.956, 8.503, 7.6], [1.739, 0.709, 10.266], [0.67, 8.618, 11.376], [6.116, 2.39, 8.996], [4.578, 7.365, 7.98], [5.369, 8.294, 5.712], [9.338, 4.465, 5.233], [7.299, 3.413, 12.474], [8.583, 6.984, 5.322], [2.973, 9.179, 6.453], [10.432, 2.468, 9.883], [1.333, 9.26, 6.41], [5.412, 1.902, 7.627], [3.898, 0.28, 11.824], [9.041, 8.372, 5.978], [4.06, 4.439, 12.046], [1.845, 1.586, 6.309], [9.514, 7.768, 14.188], [5.596, 4.886, 7.353], [5.136, 0.436, 16.058], [5.64, 9.964, 9.242], [3.397, 1.702, 5.899], [2.23, 8.834, 10.938], [3.217, 5.222, 8.092], [0.969, 8.95, 7.967], [6.674, 5.241, 5.092], [6.747, 8.031, 23.002], [3.539, 6.628, 16.009], [0.203, 6.292, 23.375], [9.217, 10.34, 15.864], [8.19, 9.634, 17.657], [1.749, 8.077, 17.672], [2.645, 9.788, 23.422], [5.45, 9.78, 23.372], [2.963, 4.533, 21.598], [0.244, 4.544, 21.412], [4.274, 9.92, 19.678], [9.562, 6.337, 19.76], [2.646, 6.282, 23.416], [8.219, 1.034, 21.611], [6.745, 1.031, 22.998], [7.891, 9.784, 23.428], [0.396, 4.806, 19.28], [0.25, 1.035, 21.415], [7.061, 2.541, 19.362], [10.695, 2.795, 23.366], [2.969, 1.033, 21.607], [10.254, 2.556, 16.234], [5.5, 8.025, 21.413], [8.222, 8.038, 21.617], [9.254, 9.784, 13.817], [6.825, 6.281, 19.4], [6.8, 9.963, 19.154], [5.493, 4.53, 21.406], [2.639, 2.787, 23.417], [4.484, 4.658, 17.641], [5.604, 1.163, 19.346], [9.152, 0.949, 18.098], [5.612, 4.497, 19.272], [0.252, 8.049, 21.422], [3.903, 9.85, 16.148], [8.216, 4.539, 21.605], [4.084, 6.282, 21.889], [7.886, 2.784, 23.417], [9.334, 6.288, 21.901], [1.496, 4.536, 22.995], [3.078, 6.194, 17.959], [5.499, 1.027, 21.41], [4.966, 1.431, 14.803], [5.448, 6.276, 23.367], [2.894, 9.644, 18.078], [9.536, 4.764, 17.77], [0.356, 8.009, 19.235], [8.06, 6.27, 17.778], [5.444, 2.783, 23.364], [7.074, 4.367, 17.755], [4.32, 6.188, 19.746], [1.501, 8.038, 23.005], [1.496, 1.037, 23.0], [6.877, 7.995, 17.619], [4.085, 9.784, 21.894], [7.891, 6.281, 23.426], [9.329, 2.788, 21.892], [9.388, 7.982, 17.706], [0.201, 9.796, 23.386], [4.08, 2.784, 21.887], [4.418, 2.798, 19.801], [1.792, 0.959, 17.861], [9.53, 9.666, 19.719], [8.572, 2.948, 18.015], [10.075, 2.83, 19.59], [6.741, 4.532, 22.994], [0.292, 0.794, 19.293], [9.338, 9.788, 21.906], [2.97, 8.036, 21.61], [5.744, 8.079, 19.334], [4.959, 1.416, 17.388], [1.623, 6.391, 19.524], [6.479, 10.02, 16.18], [5.319, 7.885, 15.954], [4.309, 8.005, 17.992], [6.115, 0.032, 11.999], [7.169, 6.215, 15.877], [5.885, 3.684, 15.834], [3.29, 5.931, 13.884], [7.382, 6.351, 13.804], [0.922, 5.64, 14.327], [1.78, 4.514, 17.828], [1.537, 9.685, 19.63], [8.806, 3.137, 11.876], [7.501, 9.524, 13.182], [9.249, 5.537, 13.025], [9.289, 1.475, 14.024], [3.854, 3.945, 14.839], [2.234, 2.784, 16.419], [10.408, 3.563, 13.72], [3.577, 2.355, 13.086], [10.611, 9.751, 12.385]]}, "notes_on_the_results": {"known_limit": "Where our DFT code holds a lanthanide's 4f shell in the core, it uses pslibrary's PAW files with an added f projector. That projector was set by agreement with VASP, so a repeat in VASP isn't wholly independent. "}, "run_times": ["melt and quench of 2 cells with the learned potential PET-MAD, 64 runs (164 atoms): 2,451 to 6,297 s each on 4 vCPUs (AMD EPYC, Intel Xeon).", "r²SCAN relaxation in our DFT code, 128 runs (164 atoms): 128 to 1,250 s each on 16 vCPUs (AMD EPYC, Intel Xeon).", "HSE06 single point in our DFT code, 4 runs (164 atoms): 422 to 1,020 s each on 16 vCPUs (AMD EPYC, Intel Xeon)."]}